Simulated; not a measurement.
{"formula": "ZnO", "crystal": "ZnO", "space_group": "P6_3mc", "property": "how much a point defect lowers the lattice thermal conductivity", "of": {"defect": "Sb on Zn's site", "site": "2b (0.3333, 0.6667, -0.0003)", "charge": 3, "unpaired_electrons": 0, "masses_amu": {"Sb": 121.8, "Zn": 65.4}, "1e20_per_cm3_as_percent_of_the_atoms": 0.12}, "method": {"programs": "VASP 6.6.1, with our own scripts for the relaxations and force constants", "steps": ["The defect's spin and starting structure were taken from a separate search of ours in VASP, among several structures. By that search's energies in r²SCAN, set against HSE06's band edges, this is its stable charge for Fermi levels from 0 to 1.4 eV above the valence-band top, in a gap of 2.54 eV.", "The aim was to relax it in r²SCAN in supercells of 72 and 192 sites, and in HSE06 and PBEsol in 72, in a uniform background charge, and to take its force constants from moving the nearby atoms by ±0.02 Å, for its scattering of phonons. The runs have a cutoff of 420 eV and one k-point, away from Γ, but for r²SCAN's relaxation in the small supercell, which has 3 symmetric ones."], "sites_in_the_supercells": {"small": 72, "large": 192}}, "structure": {"host": {"cell_in_Å": {"r²SCAN": {"a": 3.241, "c": 5.22}, "HSE06": {"a": 3.255, "c": 5.244}, "PBEsol": {"a": 3.236, "c": 5.225}}, "sites_in_r²SCAN": [["Zn", "2b", 0.3333, 0.6667, -0.0003], ["O", "2b", 0.3333, 0.6667, 0.3793]], "starting_structure": "a measured one from the Crystallography Open Database"}}, "notes": ["VASP prints its BRMIX warning once in a charged cell's first, rough run, since that starts from neutral atoms' density. That one is harmless."], "run_times": ["r²SCAN relaxation in VASP, 3 runs (72 atoms): 230 to 1,600 s each on 32 vCPUs (Intel Xeon).", "r²SCAN relaxation in VASP, 2 runs (72 atoms): 161 to 197 s each on 16 vCPUs (AMD EPYC, Intel Xeon).", "r²SCAN force constants in VASP, 3 runs (72 atoms): 748 to 3,013 s each on 16 vCPUs (AMD EPYC, Intel Xeon).", "the change in the force constants, and the supercell's stability, 2 runs: 1 s each on 4 vCPUs (Intel Xeon)."]}